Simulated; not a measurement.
{"formula": "Ba5Au4", "space_group": "P2_1/c", "property": "relaxed structure and formation energy", "method": {"name": "r²SCAN", "program": "dft", "known_error": "On alloys and other crystals with few anions or none in our tests, it missed measured formation enthalpies by 0.05 eV per atom and volumes by 1.5% on average. Its competing phases and elements may have used any of our builds. Put on one zero, their energies agreed within 0.13 meV per atom in nine of ten, but about one magnetic run in fifty ended in another state."}, "notes": ["A learned potential took the relaxation's first steps, and DFT finished it. No distortion of lower symmetry was looked for, except any that an order of spins or orbitals brings, so the crystal may be unstable against one.", "The values with spin–orbit coupling rest on a further run, with no atom moved. All the others leave it out.", "The hull is built from a list of measured and predicted phases of these elements, in the same method. Most of those were relaxed by a learned potential and then loosely by DFT, which in a few left the potential's cell as it was.", "In our tests the cohesive energies of 22 transition metals missed by 0.4 eV per atom on average, and a compound carries its elements' errors in proportion.", "The states at the Fermi level are averaged over about 0.1 eV.", "A label such as Ba1 counts that element's sites, in the structure's order.", "The formation energy is relative to bcc Ba and fcc Au.", "Our list of phases has no other structure of this formula, so none was compared."], "structure": {"cell": {"a": 8.757, "b": 8.708, "c": 8.895, "beta": 106.68}, "sites": [["Ba", "2a", 0, 0, 0], ["Ba", "4e", 0.2628, 0.1697, 0.7452], ["Ba", "4e", 0.2948, 0.6806, 0.9026], ["Au", "4e", 0.0033, 0.6202, 0.1187], ["Au", "4e", 0.4052, 0.0228, 0.1134]], "relaxed_in": "r²SCAN", "before_relaxation": {"source": "a guess, made by putting other elements into another crystal's structure, and relaxing or resizing it with learned potentials", "space_group": "P2_1/c", "cell": {"a": 8.861, "b": 8.803, "c": 8.531, "beta": 108.92}, "sites": [["Ba", "2a", 0, 0, 0], ["Ba", "4e", 0.2594, 0.1711, 0.7511], ["Ba", "4e", 0.3066, 0.6793, 0.9264], ["Au", "4e", 0.0087, 0.6209, 0.1205], ["Au", "4e", 0.4166, 0.0295, 0.1336]]}}, "values": {"formation_energy_eV_per_atom": -0.713, "energy_above_hull_meV_per_atom": 2, "cohesive_energy_eV_per_atom": 3.37, "band_gap_eV": 0.0, "states_at_fermi_level_per_eV_per_atom": 0.68, "unenhanced_sommerfeld_coefficient_mJ_per_K2_per_mol_of_atoms": 1.61, "density_g_per_cm3": 7.54, "volume_Å3_per_atom": 36.1, "magnetic_order": "none", "formation_energy_with_spin_orbit_eV_per_atom": -0.712, "band_gap_with_spin_orbit_eV": 0.0, "states_at_fermi_level_with_spin_orbit_per_eV_per_atom": 0.68, "dimensions_of_bonding": 3, "is_polar": false, "nearest_neighbours_Å": {"Au–Au": 2.96, "Ba–Au": 3.28}, "neighbours": {"Ba1": "6 Au (2 at 3.40, 2 at 3.47 and 2 at 3.56 Å) and 8 Ba at 3.93 to 4.08 Å", "Ba2": "6 Au at 3.28 to 3.44 Å and 6 Ba at 3.93 to 4.47 Å", "Ba3": "6 Au at 3.48 to 3.72 Å and 6 Ba at 4.05 to 4.47 Å", "Au1": "1 Au at 2.96 Å and 8 Ba at 3.37 to 3.66 Å", "Au2": "1 Au at 2.99 Å and 7 Ba at 3.28 to 3.72 Å"}, "lowest_mixture_of_other_formulas": [{"formula": "Ba3Au2", "space_group": "R-3", "share_of_atoms": 0.556, "formation_energy_eV_per_atom": -0.657, "structure_is_from": "the Materials Project"}, {"formula": "BaAu", "space_group": "Pnma", "share_of_atoms": 0.444, "formation_energy_eV_per_atom": -0.789, "structure_is_from": "the Materials Project"}], "energy_above_that_mixture_meV_per_atom": 2}, "notes_on_the_results": {"notes": ["No lower state came from starting with parallel or opposed spins."]}, "run_times": {"relaxation_and_ground_state": ["The learned potential PET-MAD, first guess at the structure, which DFT may not use (18 atoms): 13 s on 4 vCPUs (AMD EPYC).", "r²SCAN single point (18 atoms, 16 k-points, spin-polarised): 34 s on 4 vCPUs (AMD EPYC).", "r²SCAN single point, 11 runs (18 atoms, 48 k-points, light settings): from 6 s to 59 s (spin-polarised) on 16 vCPUs, summing to 5.2 min.", "r²SCAN relaxation, 2 runs (18 atoms): 28 s (144 k-points, 2 steps) and 33 s (72 k-points, 6 steps) on 16 vCPUs (Intel Xeon).", "r²SCAN single point with band energies (18 atoms, 72 k-points, bands at 106 k-points): 67 s on 16 vCPUs (Intel Xeon).", "r²SCAN single point with density of states (18 atoms, 36 k-points, 288-point k-mesh for the density of states): 34 s on 16 vCPUs (Intel Xeon).", "r²SCAN+SOC single point with density of states (18 atoms, 36 k-points, 288-point k-mesh for the density of states): 2.5 min on 16 vCPUs (Intel Xeon).", "Together these used 2.8 vCPU-hours."]}}